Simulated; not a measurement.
{"material": "amorphous SiO₂/largely crystalline HfO₂ with an oxide layer of 75% Lu and 25% La", "family": "dipole layers between amorphous silica and largely crystalline hafnia", "design": {"dopant": "La", "codopant": "Lu", "share": 75}, "added_cations_1e14_per_cm2": {"La": 1.81, "Lu": 5.44}, "method": "Learned potentials made this structure. NEP89 quenched the two films, and PET-MAD relaxed them, and then, with every mass set to 25 u, melted the middle of the stack at 5000 K, held it at 3200 K for 4.5 ps, cooled it to 1400 K in 9 ps and then to 100 K, and relaxed it. r²SCAN at 500 eV (PAW, Γ point, dipole correction) then relaxed it for up to 12 steps, towards 0.12 eV/Å. Atoms tagged 0 stayed where the potentials put them, and those tagged 2 moved as one body. The undoped stacks' and crystalline oxides' values were calculated beforehand in the DFT code, with the same PAW files. A threshold shift is the vacuum step of a blank, which is the same stack with a layer of HfO₂, less this stack's.", "check_against_measurements": "This method missed its check: for six elements, differences between mean shifts were 0.32 V off, where 0.25 was allowed and predicting no change gives 0.44. That supports a large change's direction, and not its size. The other quantities are unchecked. No measured shift was compared for Lu.", "limits": "There is no silicon channel, gate metal or fixed charge, and the layer was put at the interface by hand. The potentials have no explicit long-range electrostatics. PET-MAD's energies favour large dipoles more than r²SCAN's do, so it probably exaggerates differences between layers. The slab's free faces can set its gap. The melt's height is fixed by an assumed volume for each oxide, which the added thickness mostly repeats.", "note": "This is one small glass. Its step scatters from glass to glass by 0.6 to 1.2 V, depending on the layer, so only the mean of many is a prediction. A state's shares are as the DFT code divides it among the atoms, and another division would give other shares.", "zero_of_the_shifts": "The blank only adds HfO₂ to HfO₂, which should shift nothing, yet its vacuum step lies 0.26 ± 0.05 V from that of the stack with no layer, for an unknown cause. So the zero of these shifts is unsure by about that much, and those from the blank were mostly more negative than the measured ones.", "threshold_shift_of_all_cells_V": {"mean": -0.294, "standard_error": 0.073, "cells": 128, "mean_from_the_stack_with_no_layer": -0.029}, "r2SCAN": {"vacuum_step_hafnia_less_silica_eV": -1.145, "slab_gap_eV": 3.971, "highest_filled_state_shares": {"O": 0.95, "Si": 0.0, "Hf": 0.05, "Lu": 0.01, "La": 0.0}, "lowest_empty_state_shares": {"O": 0.46, "Si": 0.0, "Hf": 0.53, "Lu": 0.01, "La": 0.0}, "threshold_shift_V": -0.22, "largest_force_left_eV_per_angstrom": 0.299, "dopants": {"La": {"effective_coordination_number": 6.04, "oxygen_bond_angstrom": 2.453, "share_of_its_oxygens_on_Si": 0.36, "share_of_its_oxygens_on_Hf": 0.64}, "Lu": {"effective_coordination_number": 4.86, "oxygen_bond_angstrom": 2.171, "share_of_its_oxygens_on_Si": 0.58, "share_of_its_oxygens_on_Hf": 0.42}}, "Si_O_Si_bridges": 42, "oxygens_on_one_Si": 13, "O_O_bonds": 0}, "structure_from_the_learned_potentials": {"cell_angstrom": [10.5, 10.5, 29.0], "elements": "O O O O O Si Si O Si Si Si Si O O O O O O Si O O O Si O Si Si O Si Si O O O O O O Si O O O O Si O O O O Si Si Si O O O Si Si Si O O O O O O O Si O O O Si O O Si Si O O Hf O O O Hf Hf O O O O Hf O O Hf O O Hf O Hf O O O Hf O O O O O Hf Hf O O O O O O O Hf O O O O O O O Hf Hf Hf Hf O O O O O Hf O O Hf Hf O O Hf Hf O O Hf Hf O Hf Hf O O Lu O O O Lu O O Lu Lu O Lu La La O O O O O O Lu", "tags": "00011101110100101100001110110011101000110001010010101100001001111000111112211211212111211122221112222112222221121112112221112222221211211211122111111111111111111111", "positions_angstrom": [[0.65, 7.372, 8.539], [7.923, 1.244, 8.768], [8.606, 9.774, 5.755], [2.493, 2.697, 13.124], [2.902, 0.37, 10.841], [8.004, 6.7, 9.9], [7.054, 9.508, 6.198], [6.842, 6.888, 11.011], [8.107, 2.844, 9.123], [6.866, 6.663, 12.638], [3.577, 5.791, 7.13], [3.948, 9.272, 13.369], [9.646, 9.429, 8.062], [1.666, 3.479, 5.203], [8.987, 7.979, 10.03], [0.365, 2.667, 7.301], [2.206, 0.234, 16.982], [1.051, 5.55, 10.488], [6.63, 6.561, 6.933], [2.725, 1.775, 6.824], [2.504, 6.864, 6.531], [7.392, 6.573, 8.378], [3.573, 3.216, 12.042], [0.451, 1.214, 11.281], [9.787, 2.354, 11.376], [6.426, 0.661, 8.505], [5.483, 0.43, 9.817], [10.278, 5.311, 11.451], [10.016, 9.482, 6.494], [9.395, 3.806, 5.43], [10.47, 3.73, 12.024], [8.962, 5.497, 10.501], [7.62, 7.795, 13.534], [0.58, 0.2, 6.311], [4.838, 10.029, 12.242], [1.262, 1.297, 7.314], [8.175, 3.65, 7.743], [7.003, 2.709, 5.504], [6.935, 3.416, 10.061], [3.51, 6.18, 11.061], [0.353, 3.848, 6.154], [1.536, 0.612, 8.743], [5.041, 6.431, 7.222], [4.737, 2.07, 11.717], [3.737, 4.37, 6.384], [3.876, 6.176, 12.667], [5.783, 1.675, 5.813], [3.136, 2.977, 5.819], [10.427, 6.017, 12.903], [4.432, 2.27, 5.086], [4.919, 9.128, 14.652], [7.929, 3.869, 6.157], [2.596, 5.231, 10.134], [1.369, 0.292, 10.312], [6.676, 9.743, 7.77], [6.801, 7.912, 6.028], [5.627, 1.62, 7.448], [6.175, 0.134, 5.371], [4.536, 4.418, 12.556], [0.434, 5.36, 6.771], [0.163, 8.031, 6.078], [10.275, 8.534, 9.253], [0.71, 9.31, 10.327], [7.504, 5.205, 12.991], [2.718, 5.754, 13.814], [0.928, 6.899, 6.984], [2.892, 5.455, 8.561], [7.207, 5.324, 6.046], [4.484, 0.571, 11.062], [0.614, 3.825, 16.662], [2.87, 3.682, 10.639], [3.287, 7.879, 12.859], [5.9, 2.052, 16.376], [1.554, 0.146, 21.901], [10.298, 8.251, 23.911], [6.889, 6.95, 20.23], [6.343, 4.824, 17.753], [3.302, 1.562, 22.385], [7.15, 4.346, 19.638], [3.227, 8.065, 16.564], [6.803, 0.193, 23.856], [8.956, 8.066, 18.906], [10.3, 6.811, 22.388], [1.627, 7.269, 18.58], [7.345, 0.975, 15.449], [8.45, 2.819, 19.495], [5.05, 7.926, 22.098], [6.103, 3.978, 15.978], [3.583, 7.433, 18.483], [6.969, 9.605, 19.42], [5.051, 9.399, 23.486], [8.562, 5.397, 21.902], [3.301, 0.193, 23.857], [8.548, 7.923, 22.1], [4.086, 9.98, 16.583], [9.23, 10.482, 17.758], [0.457, 9.663, 19.473], [6.797, 8.252, 23.914], [5.05, 2.677, 22.094], [6.802, 5.442, 23.857], [5.051, 4.148, 23.485], [1.236, 5.413, 19.548], [8.022, 5.971, 17.717], [10.304, 5.442, 23.861], [3.301, 5.444, 23.859], [3.302, 8.253, 23.912], [8.562, 0.146, 21.902], [1.553, 5.396, 21.902], [10.303, 0.191, 23.859], [8.555, 5.986, 19.77], [5.401, 6.616, 17.846], [8.551, 2.674, 22.099], [2.215, 3.62, 19.639], [2.6, 9.852, 14.117], [10.086, 4.273, 15.443], [1.55, 7.924, 22.101], [0.96, 5.072, 17.577], [4.07, 3.884, 20.16], [3.299, 6.813, 22.386], [6.798, 6.813, 22.388], [1.551, 9.398, 23.487], [8.149, 8.174, 16.304], [6.86, 1.595, 20.277], [3.354, 5.952, 19.983], [5.056, 0.15, 21.901], [10.303, 3.001, 23.909], [8.551, 9.397, 23.487], [6.799, 3.003, 23.91], [1.554, 2.674, 22.097], [1.553, 4.147, 23.486], [9.043, 9.993, 19.824], [3.303, 3.002, 23.911], [5.951, 9.237, 16.908], [5.322, 0.276, 19.72], [6.8, 1.564, 22.386], [9.876, 1.445, 20.178], [4.807, 3.721, 18.435], [8.554, 4.148, 23.486], [7.051, 8.008, 18.055], [10.359, 6.645, 20.384], [9.157, 1.39, 16.423], [10.302, 1.561, 22.385], [5.052, 5.398, 21.9], [3.71, 1.654, 20.273], [2.052, 1.288, 14.982], [4.353, 1.206, 15.43], [9.82, 4.278, 19.626], [5.056, 0.999, 17.884], [0.143, 8.52, 17.633], [7.699, 2.573, 17.626], [5.341, 6.688, 13.139], [2.138, 7.671, 14.781], [6.753, 3.416, 12.085], [10.497, 2.56, 17.51], [1.168, 4.286, 13.862], [1.599, 1.179, 19.108], [8.934, 6.336, 15.041], [8.433, 2.108, 12.189], [1.87, 3.327, 15.75], [9.554, 2.837, 9.849], [10.455, 1.056, 15.055], [4.025, 9.291, 18.969], [0.289, 7.6, 15.641], [6.994, 9.331, 14.994]]}, "structure_after_r2SCAN": {"cell_angstrom": [10.5, 10.5, 29.0], "elements": "O O O O O Si Si O Si Si Si Si O O O O O O Si O O O Si O Si Si O Si Si O O O O O O Si O O O O Si O O O O Si Si Si O O O Si Si Si O O O O O O O Si O O O Si O O Si Si O O Hf O O O Hf Hf O O O O Hf O O Hf O O Hf O Hf O O O Hf O O O O O Hf Hf O O O O O O O Hf O O O O O O O Hf Hf Hf Hf O O O O O Hf O O Hf Hf O O Hf Hf O O Hf Hf O Hf Hf O O Lu O O O Lu O O Lu Lu O Lu La La O O O O O O Lu", "tags": "00011101110100101100001110110011101000110001010010101100001001111000111112211211212111211122221112222112222221121112112221112222221211211211122111111111111111111111", "positions_angstrom": [[0.65, 7.372, 8.539], [7.923, 1.244, 8.768], [8.606, 9.774, 5.755], [2.534, 2.604, 13.042], [2.92, 0.276, 10.83], [8.039, 6.665, 9.881], [7.054, 9.508, 6.198], [6.867, 6.785, 10.988], [8.124, 2.837, 9.121], [6.961, 6.531, 12.601], [3.577, 5.791, 7.13], [4.105, 9.145, 13.235], [9.646, 9.429, 8.062], [1.666, 3.479, 5.203], [8.974, 7.975, 10.028], [0.365, 2.667, 7.301], [2.408, 0.055, 16.786], [1.145, 5.481, 10.492], [6.63, 6.561, 6.933], [2.725, 1.775, 6.824], [2.504, 6.864, 6.531], [7.392, 6.573, 8.378], [3.632, 3.103, 11.976], [0.489, 1.174, 11.257], [9.828, 2.307, 11.33], [6.426, 0.661, 8.505], [5.462, 0.392, 9.755], [10.343, 5.259, 11.411], [10.016, 9.482, 6.494], [9.395, 3.806, 5.43], [10.508, 3.676, 11.979], [9.057, 5.488, 10.434], [7.737, 7.674, 13.448], [0.58, 0.2, 6.311], [4.959, 9.871, 12.075], [1.262, 1.297, 7.314], [8.175, 3.65, 7.743], [7.003, 2.709, 5.504], [6.975, 3.398, 10.092], [3.664, 6.038, 11.011], [0.353, 3.848, 6.154], [1.536, 0.612, 8.743], [5.041, 6.431, 7.222], [4.773, 1.939, 11.704], [3.737, 4.37, 6.384], [4.02, 6.024, 12.618], [5.783, 1.675, 5.813], [3.136, 2.977, 5.819], [10.53, 5.951, 12.864], [4.432, 2.27, 5.086], [5.102, 9.096, 14.494], [7.929, 3.869, 6.157], [2.675, 5.144, 10.119], [1.391, 0.242, 10.297], [6.676, 9.743, 7.77], [6.801, 7.912, 6.028], [5.627, 1.62, 7.448], [6.175, 0.134, 5.371], [4.626, 4.276, 12.503], [0.434, 5.36, 6.771], [0.163, 8.031, 6.078], [10.264, 8.524, 9.25], [0.72, 9.272, 10.323], [7.658, 5.095, 12.916], [2.828, 5.625, 13.725], [0.928, 6.899, 6.984], [2.892, 5.455, 8.561], [7.207, 5.324, 6.046], [4.501, 0.473, 11.011], [0.654, 3.668, 16.553], [2.946, 3.578, 10.569], [3.49, 7.734, 12.741], [5.905, 2.054, 16.165], [1.83, -0.021, 21.653], [10.575, 8.084, 23.663], [7.145, 6.716, 20.0], [6.673, 4.614, 17.458], [3.578, 1.396, 22.136], [7.448, 4.118, 19.366], [3.436, 7.909, 16.363], [7.079, 0.026, 23.608], [9.144, 7.945, 18.745], [10.576, 6.644, 22.14], [1.937, 7.049, 18.411], [7.369, 0.916, 15.251], [8.789, 2.596, 19.12], [5.326, 7.759, 21.849], [6.227, 3.941, 15.636], [3.888, 7.254, 18.24], [7.119, 9.327, 19.294], [5.327, 9.232, 23.238], [8.838, 5.23, 21.654], [3.577, 0.026, 23.609], [8.824, 7.756, 21.852], [4.298, 9.852, 16.407], [8.98, 10.778, 17.768], [0.581, 9.57, 19.061], [7.073, 8.085, 23.666], [5.327, 2.51, 21.846], [7.078, 5.275, 23.608], [5.327, 3.982, 23.237], [1.503, 5.224, 19.351], [8.298, 5.836, 17.458], [10.58, 5.275, 23.613], [3.577, 5.277, 23.611], [3.578, 8.086, 23.664], [8.838, -0.021, 21.654], [1.829, 5.229, 21.654], [10.579, 0.024, 23.611], [8.809, 5.765, 19.557], [5.666, 6.394, 17.652], [8.828, 2.508, 21.851], [2.506, 3.433, 19.27], [2.73, 9.726, 13.922], [10.093, 3.999, 15.32], [1.826, 7.757, 21.853], [0.976, 4.97, 17.401], [4.35, 3.663, 19.797], [3.576, 6.647, 22.138], [7.075, 6.646, 22.14], [1.828, 9.232, 23.239], [8.453, 8.154, 16.182], [7.201, 1.354, 19.987], [3.655, 5.714, 19.702], [5.332, -0.017, 21.653], [10.579, 2.835, 23.661], [8.828, 9.23, 23.238], [7.076, 2.836, 23.662], [1.83, 2.507, 21.849], [1.83, 3.981, 23.238], [9.146, 9.902, 19.585], [3.58, 2.835, 23.663], [6.127, 8.98, 16.731], [5.581, 0.088, 19.492], [7.076, 1.398, 22.138], [10.176, 1.305, 20.007], [5.098, 3.433, 18.042], [8.831, 3.981, 23.238], [7.273, 7.812, 17.886], [10.62, 6.49, 20.126], [9.159, 1.386, 16.166], [10.579, 1.394, 22.137], [5.328, 5.232, 21.652], [3.992, 1.508, 20.014], [2.139, 1.122, 14.87], [4.419, 1.135, 15.252], [10.091, 4.08, 19.488], [5.331, 0.779, 17.638], [0.375, 8.13, 17.523], [7.849, 2.72, 17.241], [5.47, 6.485, 13.183], [2.273, 7.563, 14.617], [6.796, 3.31, 12.121], [10.539, 2.429, 17.43], [1.251, 4.187, 13.791], [1.818, 0.989, 18.911], [9.076, 6.206, 14.929], [8.494, 2.024, 12.158], [1.928, 3.169, 15.668], [9.585, 2.806, 9.813], [10.544, 0.839, 14.963], [4.248, 9.117, 18.776], [0.485, 7.313, 15.499], [7.203, 9.24, 14.883]]}, "run_times": ["melt and quench of 2 cells with the learned potential PET-MAD, 64 runs (164 atoms): 2,063 to 4,478 s each on 4 vCPUs (AMD EPYC, Intel Xeon).", "r²SCAN relaxation, 128 runs (164 atoms): 134 to 1,118 s each on 16 vCPUs (AMD EPYC, Intel Xeon).", "HSE06 single point, 4 runs (164 atoms): 460 to 933 s each on 16 vCPUs (AMD EPYC, Intel Xeon)."]}